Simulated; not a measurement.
{"formula": "PtS2", "space_group": "P-3m1", "property": "the optical frequencies, with the atoms that move in each", "method": {"name": "lattice dynamics at Γ, starting from the crystal as relaxed in r²SCAN+rVV10", "program": "our DFT code", "run_in": "r²SCAN+rVV10", "as_run": ["Our DFT code calculated the vibrations at Γ from displacements in r²SCAN+rVV10, for the relaxed crystal."], "in_general": "The harmonic frequencies at the zone centre of the primitive cell are calculated in the ground state's own method and magnetic order, for a metal or an insulator. They leave out the longitudinal shift, anharmonicity and the rest of the zone, so they can't show that a crystal is stable. Against 15 or more crystals' measurements, r²SCAN's and HSE06's highest frequency was typically 2 or 3% off, more if soft. Our DFT code gives the force constants, or VASP the forces on displaced atoms, from which our own scripts take them. The scripts impose the crystal's symmetry and the acoustic sum rule, and find the modes."}, "notes": ["Our DFT code calculated the vibrations at Γ from displacements in r²SCAN+rVV10, for the relaxed crystal."], "structure": {"cell": {"a": 3.552, "c": 5.127}, "sites": [["Pt", "1a", 0, 0, 0], ["S", "2d", "1/3", "2/3", 0.2391]], "relaxed_in": "r²SCAN+rVV10", "starting_structure": "a measured one from the Crystallography Open Database"}, "values": {"lowest_optical_vibration_at_Γ_in_cm⁻¹": 305, "highest_vibration_at_Γ_without_the_longitudinal_shift_in_cm⁻¹": 344}, "notes_on_the_results": {"notes": ["Optical vibrations at Γ in cm⁻¹, each with the element that has the largest share of its kinetic energy: 305 (×2, 100% S), 310 (×2, 75% S), 327 (75% S), 344 (100% S). In a polar crystal these are the transverse frequencies.", "Each element's frequency in cm⁻¹, if one of its atoms moved in every primitive cell, all in step, with the other atoms held, as a root mean square over sites and directions: Pt 157 and S 297. That leaves out the forces between an atom and its own copies, the nearest 3.6 Å away, so an atom that moved alone could be far faster. The root mean square of all the frequencies at Γ, with the three acoustic ones as zero, is 259 cm⁻¹."]}, "run_times": {"this_calculation": ["Our DFT code, r²SCAN+rVV10 finite-difference Γ-point phonons with their ground state (3 atoms, 450 k-points): 14 s on 16 vCPUs (Intel Xeon)."]}}